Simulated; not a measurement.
{"formula": "AgMg2GaTe4", "space_group": "I-42m", "property": "point defect", "of": {"defect": "Mg on Ga's site"}, "method": {"name": "HSE06 supercell at one k-point, with the atoms held where r²SCAN+rVV10 left them after a search in PBEsol, and corrected for its size", "program": "VASP 6.6.1, with our DFT code for the band gap and the permittivities, and pydefect 0.10.1 for the correction", "known_error": "This sort of defect wasn't checked systematically, but donors' levels deeper than 0.1 eV were 0.3 eV from measured ones on average, and anion vacancies' 0.5 eV."}, "notes": ["Charges from +1 to −1 were calculated, in a supercell of 48 atoms whose images lie 11.9 Å apart. There, at one mean-value k-point, away from Γ, VASP relaxed eight defect structures with PBEsol, and then, with r²SCAN+rVV10, the best at each charge that the defect held. A relaxation stops, often at its first step in the second functional, once it is predicted to gain under 4 meV more in the first or 8 meV in the second, and that gain is counted. One that runs out of steps may have up to 50 meV left. The size correction (after Kumagai and Oba) uses a static permittivity of 8.9.", "Only the nearest neighbours are listed, so longer bonds may be left out.", "The remaining notes are on the crystal's structure and ground state.", "r²SCAN+rVV10 puts Cu's and Ag's filled d levels too high, so such a compound's gap is typically 0.6 to 1.1 eV too narrow, and can close.", "With spin–orbit coupling a gap in r²SCAN+rVV10 is usually too narrow, so it needn't be nearer the real one than the gap without."], "caution": "Some of these results are doubtful; see the notes after them.", "values": {"host_band_gap_eV": 2.18, "stable_charges": [0, -1], "transition_levels": [{"charges": "0/-1", "above_valence_band_eV": null, "below_conduction_band_eV": null}]}, "structure": {"cell": {"a": 6.403, "c": 12.398}, "sites": [["Ag", "2a", 0, 0, 0], ["Mg", "4d", 0, 0.5, 0.25], ["Ga", "2b", 0, 0, 0.5], ["Te", "8i", 0.2383, 0.2383, 0.3792]], "relaxed_in": "r²SCAN+rVV10", "starting_structure": "a calculated one from the Alexandria database"}, "ground_state": {"method": "r²SCAN+rVV10", "program": "our DFT code", "energy_above_hull_meV_per_atom": 15, "magnetic_order": "none"}, "notes_on_the_results": {"notes": ["VASP then ran HSE06 on two of the defect's structures and on the perfect cell, with the atoms held. Those are the states that were stable in r²SCAN or might become so, and the hybrid hasn't tested any other charge. The valence-band top is the perfect cell's highest level, moved by r²SCAN's step from its k-point to the true top, and the gap of 2.2 eV is HSE06's by our DFT code. These values leave out spin–orbit coupling, which narrows the ground state's gap by 0.20 eV.", "A carrier is widely spread in the hybrid. In so small a cell its exchange with itself and the size correction then make its level too deep, so that isn't settled. In our tests such acceptors came out 0.15 to 0.35 eV deeper than measured.", "As the Fermi level rises through the gap, the defect's charge goes from 0 to −1. (0/−1) isn't settled, and came out 0.20 eV above the valence-band top and 1.97 eV below the conduction-band bottom. No positive state was found to be stable in the gap.", "Counting from the valence-band top, the study from r²SCAN+rVV10's energies, in the same gap, has (0/−1) at 0.11 eV.", "At a charge of −1, it has 4 Te at 2.74 Å, where Ga had 4 Te at 2.63 Å. At a charge of 0, with one unpaired electron and 38% of the atoms' spin on four Te, it has 4 Te at 2.74 to 2.78 Å, where Ga had 4 Te at 2.63 Å.", "At a charge of 0 a carrier has a wide orbital, which in so small a cell gains up to 0.09 eV too much by exchange with itself, so it may be bound that much less."]}, "run_times": {"this_property": ["Our DFT code, r²SCAN single point, 2 runs (8 atoms): 10 s (36 k-points) and 12 s (147 k-points) on 4 vCPUs (AMD EPYC).", "Our DFT code, r²SCAN single point with band energies, 3 runs (8 atoms): from 8 s (36 k-points, bands at 3 k-points) to 14 s (36 k-points, bands at 39 k-points) on 4 vCPUs (AMD EPYC), summing to 35 s.", "Our DFT code, HSE06 single point with band energies (8 atoms, 75 k-points, bands at 2 k-points): 93 s on 16 vCPUs (AMD EPYC).", "Our DFT code, r²SCAN DFPT Γ-point phonons, permittivity and Born charges with their ground state (8 atoms, 75 k-points, 7×7×7 k-mesh for the density and further k-points of its own for the field's response): 78 s on 16 vCPUs (AMD EPYC).", "pydefect, finite-size charge corrections, 8 runs: 2 s each on 4 vCPUs, summing to 16 s.", "Its runs, timed or not, include those on the perfect crystal, and the semilocal search for the defect's structures."]}}